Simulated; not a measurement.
{"formula": "C7H13N3", "space_group": "P-1", "property": "effective masses", "method": {"name": "r²SCAN+rVV10 without spin–orbit coupling or phonons, as the bare bands' conductivity masses, averaged over each edge's carriers at 300 K", "program": "The DFT code and BoltzTraP2 26.3.1"}, "notes": ["A carrier's mass is the harmonic mean over directions.", "The distance to the next band is the least at one k-point, among the states within 0.1 eV of the edge.", "Coordinates of k are in the reciprocal axes of the conventional cell.", "The remaining notes are on the crystal's structure and ground state.", "In a crystal of molecules, the gap in r²SCAN+rVV10 was typically 35 to 45% narrower than by G₀W₀ in our tests."], "caution": "Some of these results are doubtful; see the notes after them.", "structure": {"cell": {"a": 5.659, "b": 8.366, "c": 8.379, "alpha": 68.2, "beta": 75.84, "gamma": 72.3}, "sites": [["C", "2i", 0.0134, 0.2732, 0.1567], ["C", "2i", 0.113, 0.255, 0.6725], ["C", "2i", 0.1683, 0.6679, 0.2991], ["C", "2i", 0.1768, 0.9507, 0.6772], ["C", "2i", 0.262, 0.657, 0.7733], ["C", "2i", 0.2769, 0.9643, 0.2107], ["C", "2i", 0.3067, 0.8006, 0.1616], ["H", "2i", 0.0629, 0.3362, 0.017], ["H", "2i", 0.1442, 0.2875, 0.2253], ["H", "2i", 0.1803, 0.2006, 0.799], ["H", "2i", 0.2026, 0.5499, 0.2611], ["H", "2i", 0.2403, 0.6252, 0.4222], ["H", "2i", 0.2096, 0.3591, 0.5901], ["H", "2i", 0.2387, 0.8415, 0.0373], ["H", "2i", 0.3532, 0.1325, 0.4991], ["H", "2i", 0.2821, 0.561, 0.7079], ["H", "2i", 0.3213, 0.9246, 0.3424], ["H", "2i", 0.376, 0.5895, 0.8793], ["H", "2i", 0.409, 0.0414, 0.1225], ["H", "2i", 0.5066, 0.7372, 0.1427], ["N", "2i", 0.0275, 0.0845, 0.197], ["N", "2i", 0.1898, 0.121, 0.5856], ["N", "2i", 0.3494, 0.8138, 0.6541]], "relaxed_in": "r²SCAN+rVV10", "starting_structure": "a measured one from the Crystallography Open Database"}, "values": {"electron_mass_mₑ": 1.6, "electron_masses_by_direction_mₑ": {"at 3° from [111]": 1.2, "at 19° from [11−1]": 1.5, "at 24° from [1−10]": 2.8}, "electron_density_of_states_mass_mₑ": 1.7, "effective_density_of_conduction_states_at_300_K_per_cm3": 5.4e+19, "conduction_bottom_at": "zone-boundary point k = (0, 0.5, 0)", "distance_to_the_next_conduction_band_eV": 0.43, "hole_mass_mₑ": 3.3, "hole_masses_by_direction_mₑ": {"at 14° from [101]": 2.1, "at 25° from [11−1]": 3.1, "at 19° from [1−10]": 8.6}, "hole_density_of_states_mass_mₑ": 3.3, "effective_density_of_valence_states_at_300_K_per_cm3": 1.5e+20, "valence_top_at": "Γ", "distance_to_the_next_valence_band_eV": 0.12}, "ground_state": {"method": "r²SCAN+rVV10", "program": "dft", "energy_above_hull_meV_per_atom": 132, "magnetic_order": "none"}, "notes_on_the_results": {"notes": ["The remaining notes are on the crystal's structure and ground state.", "Its volume ends 8% smaller than in the measured structure from which it began. The calculation leaves out thermal and zero-point expansion."], "on_the_method": {"known_error": "We have no test on crystals of molecules or on bands as narrow as its holes', whose masses depend strongly on the functional, and whose real carriers often hop as small polarons."}}, "run_times": {"this_property": ["r²SCAN+rVV10 single point with band energies, 5 runs (46 atoms, 36 k-points): from 12 s (bands at 81 k-points) to 22 s (bands at 320 k-points) on 16 vCPUs (AMD EPYC), summing to 85 s.", "BoltzTraP2, band interpolation and Boltzmann transport (46 atoms, 4 bands, 429 irreducible k-points): 8 s on 4 vCPUs (AMD EPYC).", "Together these used 23 vCPU-minutes."]}}